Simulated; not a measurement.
{"formula": "SrLaO", "space_group": "C2/m", "property": "surface energy and work function", "of": {"face": "(0 0 1)", "termination": "LaO, with Sr at 0.20 Å, Sr at 1.87 Å, LaO at 2.09 Å and LaO at 4.11 Å beneath it as cut"}, "method": {"name": "r²SCAN+rVV10 on a slab", "program": "dft", "known_error": "In our r²SCAN tests on four faces of Fe and Ni, work functions were 0.25 to 1.0 eV too low, and Fe's mean surface energy matched measurement; other magnets' are untested."}, "notes": ["The slab was started in the crystal's magnetic order, and no other was tried at the face.", "The surface stress is rough: in our test on one face of a metal, it went from 0.8 to 1.9 N/m with the mesh and the thickness.", "The cut breaks 9.1 Sr–Sr (4.53 to 4.56 Å), 7.3 Sr–La (4.56 Å) and 3.6 La–O (2.36 Å) bonds per nm², for the two new faces together.", "The slab is bare and stoichiometric. A learned potential (PET-OMat) chose its cut and starting positions, from which r²SCAN+rVV10 relaxed it. A reconstruction may have been missed, and no other thickness was tried.", "The remaining notes are on the crystal's structure and ground state.", "Without a U, r²SCAN+rVV10 can turn an insulating oxide or halide with moments into a metal.", "r²SCAN+rVV10 can give a metal moments that are too large, or that the real one lacks, and can choose the wrong order."], "caution": "The crystal's structure or ground state is in some doubt; see the notes after the results.", "values": {"surface_energy_J_per_m2": 0.61, "work_function_eV": 2.28, "tensile_surface_stress_averaged_over_directions_N_per_m": 0.0, "outer_atoms_move_out_from_slab_middle_A": {"O": 0.02, "La": -0.07}}, "structure": {"cell": {"a": 26.379, "b": 4.157, "c": 8.178, "beta": 92.16}, "sites": [["Sr", "4i", 0.0631, 0, 0.35], ["Sr", "4i", 0.4285, 0, 0.1452], ["La", "4i", 0.2051, 0, 0.1171], ["La", "4i", 0.206, 0, 0.622], ["O", "4i", 0.2515, 0, 0.8754], ["O", "4i", 0.2497, 0, 0.3747]], "relaxed_in": "r²SCAN+rVV10", "starting_structure": "a calculated one from the Alexandria database", "slab": {"atoms": 24, "thickness_A": 16.3, "surface_cell": {"a": 4.16, "b": 13.35, "gamma": 81.0}}}, "ground_state": {"method": "r²SCAN+rVV10", "program": "dft", "energy_above_hull_meV_per_atom": 55, "magnetic_order": "ferrimagnetic", "kind_of_order_is_decided_in_this_method": false}, "notes_on_the_results": {"notes": ["Another cut of this face gives 0.6 J/m².", "The remaining notes are on the crystal's structure and ground state.", "The magnetic order is undecided, since a rougher run with opposed spins, which are slight within the atomic spheres, ended near or below parallel spins and wasn't followed up."]}, "run_times": {"this_property": ["The learned potential PET-OMat, first guess at the structure, which DFT may not use (12 atoms): 16 s on 4 vCPUs (AMD EPYC).", "The learned potential PET-OMat, screening and relaxations of candidate slabs, 3 runs (at most 96 atoms): from 82 s (1 face) to 8.2 min (13 faces) on 16 vCPUs (AMD EPYC), summing to 13 min.", "r²SCAN+rVV10 relaxation in a fixed cell, 7 runs (spin-polarised, cell with vacuum): from 49 s (12 atoms, 45 k-points, 4 steps) to 6.8 min (24 atoms, 27 k-points, 7 steps) on 16 vCPUs (AMD EPYC), summing to 28 min.", "r²SCAN+rVV10 single point, 9 runs (spin-polarised): from 71 s (12 atoms, 91 k-points, cell with vacuum) to 8.4 min (24 atoms, 52 k-points, cell with vacuum) on 16 vCPUs (AMD EPYC), summing to 48 min.", "Together these used 24 vCPU-hours.", "These runs were for 6 cuts of its faces together."]}}